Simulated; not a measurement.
{"formula": "Cs3Sb2Br9", "space_group": "P-3m1", "property": "relaxed structure and ground state", "method": {"name": "r²SCAN+rVV10", "program": "dft", "spin_orbit_shift_from": {"band gap": "r²SCAN+rVV10+SOC", "formation energy": "r²SCAN+rVV10+SOC"}, "in_general": "The crystal is relaxed with density functional theory in a plane-wave PAW code, using r²SCAN+rVV10, with spin. That is r²SCAN, a meta-GGA functional, with the nonlocal rVV10 term for dispersion forces. DFT starts from a learned potential's guess (PET-MAD or PET-OMat) where that lies near the starting structure, and from the starting structure too where the guess goes far. A few collinear magnetic orders are tried wherever a moment survives, and the relaxation keeps the starting symmetry unless such an order lowers it. All this is at 0 K, for perfectly ordered crystals, without zero-point energy, spin–orbit coupling or a Hubbard U."}, "values": {"volume_Å3_per_atom": 36.65, "density_g_per_cm3": 4.41, "formation_energy_eV_per_atom": -1.349, "cohesive_energy_eV_per_atom": 2.87, "band_gap_eV": 2.01, "least_direct_gap_eV": 2.01, "formation_energy_with_spin_orbit_eV_per_atom": -1.342, "band_gap_with_spin_orbit_eV": 1.89, "magnetic_order": "none"}, "structure": {"cell": {"a": 7.829, "c": 9.668}, "sites": [["Cs", "1a", 0, 0, 0], ["Cs", "2d", "1/3", "2/3", 0.3305], ["Sb", "2d", "1/3", "2/3", 0.8087], ["Br", "3e", 0.5, 0, 0], ["Br", "6i", 0.1676, 0.8324, 0.6602]], "relaxed_in": "r²SCAN+rVV10", "starting_structure": "a measured one from the Crystallography Open Database", "before_relaxation": {"space_group": "P-3m1", "cell": {"a": 7.93, "c": 9.716}, "sites": [["Cs", "1a", 0, 0, 0], ["Cs", "2d", "1/3", "2/3", 0.315], ["Sb", "2d", "1/3", "2/3", 0.82], ["Br", "3e", 0.5, 0, 0], ["Br", "6i", 0.163, 0.837, 0.655]]}}, "measured": ["Measured at an unlisted temperature: a = 7.930 Å and c = 9.716 Å (Izvestiya Akademii Nauk SSSR, Neorganicheskie Materialy 29, 410, 1993; COD 1537138). The relaxed volume is 3.0% smaller. In the measured cell, the relaxed fractional coordinates put every atom within 0.16 Å of its measured place."], "notes_on_the_results": {"notes": ["Relaxed Cs₃Sb₂Br₉: space group P-3m1, 14 atoms in the primitive cell, 36.65 Å³ per atom, 4.41 g/cm³", "Neighbours: Cs1 has 12 Br (6 at 3.91 and 6 at 3.99 Å) [CsBr₁₂ cuboctahedron]. Cs2 has 12 Br (3 at 3.90, 3 at 3.91 and 6 at 3.92 Å) [CsBr₁₂ cuboctahedron]. Sb has 6 Br (3 at 2.67 and 3 at 2.92 Å) [SbBr₆ octahedron, angles 84 to 94°]. Br1 has 2 Sb at 2.92 Å (180° apart) and 4 Cs at 3.91 Å. Br2 has 1 Sb at 2.67 Å and 4 Cs (1 at 3.90, 2 at 3.92 and 1 at 3.99 Å).", "DFT ends in this structure both from the starting structure and from a learned potential's guess.", "Formation energy: −1.349 eV per atom, from bcc Cs (space group Im-3m), rhombohedral Sb (space group R-3m) and solid Br₂ (space group Cmce).", "Magnetism: no moments survive from a start with parallel spins.", "Band gap (r²SCAN+rVV10): 2.01 eV, direct, at Γ.", "Band gap in r²SCAN+rVV10, with spin–orbit coupling: 1.89 eV, against 2.01 eV without it. With it the least direct gap is 1.91 eV.", "In r²SCAN+rVV10 the coupling raises the formation energy by 0.007 eV per atom, to −1.342."]}, "run_times": {"this_calculation": ["r²SCAN+rVV10 single point, 3 runs (14 atoms, 18 k-points): from 6 s to 10 s (spin-polarised) on 4 vCPUs (AMD EPYC), summing to 26 s.", "r²SCAN+rVV10 relaxation, 2 runs (14 atoms, 18 k-points): 13 s (5 steps) and 19 s (8 steps) on 4 vCPUs (AMD EPYC).", "r²SCAN+rVV10 relaxation (14 atoms, 100 k-points, 2 steps): 8 s on 16 vCPUs (Intel Xeon).", "r²SCAN+rVV10 single point with band energies (14 atoms, 18 k-points, bands at 44 k-points): 10 s on 16 vCPUs (Intel Xeon).", "r²SCAN+rVV10 single point with band energies, 2 runs (14 atoms, 18 k-points): 9 s (bands at 16 k-points) and 9 s (bands at 12 k-points) on 4 vCPUs (AMD EPYC).", "r²SCAN+rVV10+SOC single point with band energies, 2 runs (14 atoms, 18 k-points): 11 s (with a search for the band edges over many further k-points) and 13 s (bands at 9 k-points) on 16 vCPUs.", "Together these used 16 vCPU-minutes."]}}